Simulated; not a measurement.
{"formula": "YNi5Al7", "space_group": "Imm2", "property": "optical response and colour of a metal", "method": {"name": "r²SCAN", "program": "dft", "known_error": "In our tests on 21 metals, its reflectance near 633 nm missed the measured one by 4 percentage points in the median, but by 19 to 28 in copper, TiN and AuAl₂, and in an earlier test by 38 in VN."}, "notes": ["The spectrum is that of independent particles, without local fields or spin–orbit coupling. The free electrons' damping isn't calculated, but taken as 0.1 eV. The transitions between bands are smeared by 0.1 eV, and their lifetimes, which would smooth peaks and dips, are left out.", "A reflectance is a flat surface's at normal incidence, and the colour is that of its mirror reflection in daylight. They and ε are means over polarisations. The film is free-standing and has that mean ε, and the sunlight is AM1.5G. The sphere is far smaller than the wavelength, and a value for a range is a mean over photon energy.", "The lowest plasmon is taken as the first energy at which ε₁ rises through zero with an ε₂ under 2, or under 5 if that zero is sharp. The strongest peak of energy loss can lie far higher. Over 8 eV ε₁ often grazes zero, so the plasmon can be many eV wide, and another zero could have counted. Its energy hasn't been tested against measurement."], "structure": {"cell": {"a": 4.943, "b": 8.594, "c": 8.43}, "sites": [["Y", "2a", 0, 0, 0], ["Ni", "2b", 0, 0.5, 0.276], ["Ni", "8e", 0.2481, 0.2587, 0.7528], ["Al", "2a", 0, 0, 0.3506], ["Al", "2a", 0, 0, 0.6634], ["Al", "2b", 0, 0.5, 0.7309], ["Al", "4d", 0, 0.2908, 0.4937], ["Al", "4d", 0, 0.346, 0.0203]], "relaxed_in": "r²SCAN", "starting_structure": "a calculated one from the Alexandria database"}, "values": {"unscreened_plasma_energy_of_free_electrons_eV": 2.72, "least_unscreened_plasma_energy_over_polarisations_eV": 2.16, "polarisation_of_plasmon_and_onset": "along c", "lowest_plasmon_eV": 17.13, "interband_onset_eV": null, "reflectance_percent": {"450 nm": 49, "550 nm": 47, "633 nm": 51, "650 nm": 52}, "permittivity_at_633_nm": {"ε1": -1.0, "ε2": 16}, "interband_ε2": {"0.5 eV": 112, "0.75 eV": 63, "1 eV": 45, "1.25 eV": 34, "1.5 eV": 24, "2 eV": 16, "3 eV": 15, "5 eV": 11}, "plasmonic_quality_−ε1/ε2_at_633_nm": 0.06, "colour_CIELAB": {"L*": 75, "a*": 3, "b*": -1, "C*": 3}, "sunlight_absorbed_by_an_opaque_piece_percent": 41, "daylight_through_a_10_nm_film_percent": 28, "width_of_hyperbolic_range_eV": 0.0, "absorption_of_a_small_sphere_in_water_um2_per_um3": {"400 to 700 nm": 15, "700 to 1350 nm": 5.2}, "mean_interband_ε2_from_800_to_2500_nm": 51}, "ground_state": {"method": "r²SCAN", "program": "dft", "energy_above_hull_meV_per_atom": 60, "magnetic_order": "none"}, "notes_on_the_results": {"notes": ["The free electrons' plasma energy is 2.72 eV (2.2 along a, 2.2 along b and 3.6 along c). The plasmon is given for light polarised along c, where the crystal conducts best. That polarisation's ε₁ first rises through zero at 2.27 eV, but with an ε₂ of 17 that is too damped to count as a plasmon. The lowest zero that is sharp, or has little loss, is the plasmon at 17.13 eV.", "For light polarised along c, the ε₂ of the transitions between bands is already over 1 at 0.3 eV, the lowest energy that is looked at, so no onset is given. A clear window, in which it stays under 1 just above the plasmon, is looked for only where the plasmon lies under 5 eV.", "At 633 nm, by axis, ε is 1.4 + 15i along a, −2.2 + 15i along b and −2.2 + 18i along c. Depending on the polarisation, it reflects 47% along a, 52% along b and 54% along c, a contrast of 7 points.", "The absorption of a small sphere of it in water has no strong, clear peak between 0.5 and 5 eV, but rises to 51 μm² per μm³ by 5 eV. The sphere's plasmon needs ε₁ near −3.5 and a small ε₂.", "From 2.49 eV to 3.79 eV, ε₁ is negative for one polarisation and positive for another, and that is the widest of several such stretches. But to count as hyperbolic it has to be larger in size than ε₂ in both, and no such range is 0.05 eV wide. Within that stretch it comes nearest at 3.02 eV, where ε is 3.9 + 15i along a, 0.13 + 14i along b and −4.2 + 16i along c."]}, "run_times": {"this_property": ["r²SCAN single point with independent-particle optics (13 atoms, 375 k-points, 148 bands, k·p interpolation between the k-points): 2.8 min on 4 vCPUs (AMD EPYC)."]}}